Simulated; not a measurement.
{"property": "capture of carriers at a defect's level", "host": "β-Ga₂O₃", "formula": "Ga2O3", "space_group": "C2/m", "defect": "N on a site of O next to a vacancy of Ga", "symbol": "N_O–v_Ga", "level": "(+1/0)", "lies_on": "site 1 of Ga's 2 kinds (4 O at a mean 1.84 Å in the crystal) and site 3 of O's 3 kinds (3 Ga at a mean 1.87 Å in the crystal)", "method": "Every value is calculated by DFT, and not measured, in our plane-wave PAW DFT code. Each is under its method's name: the screened hybrid HSE06; DD-r²SCAN, which is r²SCAN with a share of 1/ε∞ = 0.265 of unscreened exact exchange; the middle-range hybrid HISS; or plain r²SCAN, whose gap is too narrow. The cell has 170 sites, on r²SCAN's lattice, with one mean-value k-point and smooth cutoffs centred on 510 eV (HSE06 and HISS) and 540 eV (DD-r²SCAN and r²SCAN). Each charge's start came from a search of many sites, shapes and spins in r²SCAN and HSE06, on an earlier build. HSE06 relaxed those starts. To find two states that a downhill path joins, one charge's structure is then given the other charge and relaxed. Each method relaxed both states at those spins, and followed each along the line through the minima, with closed shells kept unpolarised. Lower electronic states were searched for at both minima's structures, and not at the other points. The points take a looser SCF tolerance than the default, which moved a test's energy by under 0.2 meV. Where the carrier leaves its orbital on the defect, the difference of the two curves is extended as a straight line. Levels have Kumagai and Oba's correction (Phys. Rev. B 89, 195205), and count from that method's own band edges. The ions beyond the cell are added, as a second vibration that a point charge displaces, to the relaxation energies, Huang–Rhys factors, light, barriers and cross-sections. Cross-sections follow Alkauskas, Yan and Van de Walle (Phys. Rev. B 90, 075202), on each method's anharmonic curves. All take HSE06's electron–phonon coupling with the bands within 26 meV of the edge, uncorrected for the cell's charge, and a point charge's Sommerfeld factor at HSE06's harmonic mean mass. That analysis is by our own code. There is no spin–orbit coupling, dispersion term, vibrational entropy or narrowing of the gap by vibrations.", "lab_check": {"result": "This kind missed most of the marks that were set before it was compared with measurements. Only its levels passed. The figures are HSE06's, mostly for Si, Ge and GaN, and no gate oxide or silicon nitride was checked.", "levels": "Passed in HSE06 and DD-r²SCAN, and missed in the other two. 55 of 57 were found, and missed by 0.13 eV on average (10% of the gap), and by up to 0.67. DD-r²SCAN's missed by 0.13, HISS's by 0.18 and r²SCAN's by 0.28. Differences within a host missed by 0.14 eV, which is 90% of their mean size, though those over 0.2 eV had the right sign in 93% of pairs. The only three in oxides (Ga₂O₃ and ZnO) were all about 0.4 eV too shallow (34 to 71% of their depth). HSE06's gaps of GaN and AlN are 8% too narrow, and the other hybrids' 5 to 16% too wide. Oxides' gaps may be further off.", "relaxation_energies": "Missed. 20 were too large by 0.17 eV on average (53% of the measured mean), as an offset and not a factor, and the other hybrids' were larger still. In GaN about 0.07 eV of that comes from how the measured ones are defined. Changes within a host were good to 28%, and those over 0.1 eV had the right sign in 96% of pairs. Ten phonon energies were 37% too low, largely as they leave out the ions beyond the cell.", "light": "Missed. All 16 energies were too low, by 0.45 eV on average (17%; DD-r²SCAN's missed by 12% and HISS's by 11%) and by up to 1.3 in ZnO, though changes over 0.2 eV within a host all had the right sign. Ten widths in GaN were within 11% on average, but their order was unreliable.", "cross_sections": "Missed badly. 30 of 44 got a value. The 16 that release under three times their relaxation energy were off by a median factor of 10, and by up to 10⁵. The other 14 were off by a median factor of about 6,000, and by up to 10¹⁰ or more, nearly all too low, as were all 7 at attractive centres.", "barriers": "Missed. The cross-sections' own had a value for only 11, which missed by 0.02 eV on average, or as much as their size. Of the 16 classical barriers on the curves, 8 were under 0.1 eV, and the rest were 0.12 to 2.3 eV. So a high barrier or a small cross-section here doesn't show that the real capture is slow."}, "known_error": "A random sample, of 69 levels of 25 defects, was repeated in HSE06 in a cell about twice as large, at one k-point. In gaps over 2 eV the levels moved by 0.3% of the gap on average, the relaxation energies by 1.5% of their mean and the barriers by 5% of theirs. In narrower gaps those were 1.3%, 7% and 27%, the last mostly in a few cases. Cross-sections typically moved under twofold, but at worst by over 10⁵ (in Ge). By the later, fuller set of those repeats, about one in nine distances between the minima, and one in seven Huang–Rhys factors, moved by 10% or more. Searching 26 crossings in all coordinates changed their barriers by about 20% of their mean, and lowered 5 by over 0.1 eV. In a small cell, VASP's HSE06 repeated 172 sums of the two relaxation energies to 0.3% of their mean in the wider gaps, and to 0.5% in the narrower. In one more it ended in another electronic state, and was 55% higher. A barrier that rests on an extended curve is rough. Searching 61 defects again, with three times the random moves, found a lower state at 7 of their 183 stable charges (4%).", "definitions": "Q is the mass-weighted distance along the straight line from the higher charge's minimum (x = 0) to the lower's (x = 1). A charge's relaxation energy is its energy at the other's structure above its own minimum. Its phonon energy is from the cell's curvature along Q about that minimum, and its Huang–Rhys factor counts the phonons in its relaxation. A barrier on the curves is the least classical energy at which the two states meet, with the carrier at its band's edge. Tunnelling or a crossing off the line can make a real activation energy far lower, and a repulsive centre's field adds to it. Marcus's is (released − λ)²/4λ, for the mean relaxation energy λ, where the two are within twofold. A capture is inverted if it releases more than the final charge's relaxation energy. Light's energies are vertical ones, between the level and that band's edge. They're given where they lie in the gap and both charges keep the carrier on the defect, and don't show that it glows. A width is at half height, for a Gaussian. It takes one vibration along the line for all those in the cell, and so is narrower than they would give wherever soft and stiff ones both take part. A cross-section is for direct capture by many phonons alone, into one final structure, and is the coefficient over √(3kT/m), with the density-of-states mass. It leaves out capture through excited or hydrogen-like states, other vibrations, Auger capture and light, so a real one can be far larger. The carrier is taken to be in its band, though many oxides trap holes by themselves. A host's atom between the sites, with an empty site beside it, has sometimes just swung aside by about 1 Å, with its bonds whole. A small v is a vacancy.", "notes_with_values_in_HSE06_unless_they_name_another_method": ["In this host HSE06 traps a hole with no defect, about 0.24 eV from its band's edge. So a defect binds one only by as much as its level is deeper than that.", "Some of these results are doubtful; see the notes after them."], "band_gap_eV": {"HSE06": 4.21, "DD-r²SCAN": 5.54, "HISS": 5.39, "r²SCAN": 3.02}, "level_above_valence_band_eV": {"HSE06": 2.77, "DD-r²SCAN": 3.25, "HISS": 3.35, "r²SCAN": 1.71}, "distance_between_the_minima_u½Å": {"HSE06": 5.74, "DD-r²SCAN": 5.55, "HISS": 5.69, "r²SCAN": 5.45}, "longest_move_of_an_atom_Å": {"HSE06": 0.79, "DD-r²SCAN": 0.83, "HISS": 0.85, "r²SCAN": 0.75}, "part_of_each_relaxation_energy_from_ions_beyond_the_cell_eV": 0.3, "states": [{"charge": 1, "net_spin_μB": 1, "structure_in_HSE06": "One Ga lies between the sites, with 5 O at 1.82 to 2.09 Å. One N lies between the sites, with 2 O at 1.31 to 1.34 Å and 1 Ga at 2.06 Å. A 4-fold site of Ga is empty, 2.15 Å from the Ga and 1.01 Å from the N. A 3-fold site of O is empty, 2.47 Å from the Ga and 1.54 Å from the N. A 4-fold site of Ga is empty, 1.49 Å from the Ga and 4.04 Å from the N. Those two atoms are 2.69 Å apart. Of the host's other atoms, these have drawn apart: O–Ga from 1.94 to 2.85 Å.", "relaxation_energy_eV": {"HSE06": 2.28, "DD-r²SCAN": 2.41, "HISS": 2.58, "r²SCAN": 1.7}, "phonon_energy_meV": {"HSE06": 85, "DD-r²SCAN": 91, "HISS": 95, "r²SCAN": 78}, "Huang_Rhys_factor": {"HSE06": 27.0, "DD-r²SCAN": 27.0, "HISS": 28.0, "r²SCAN": 22.0}}, {"charge": 0, "net_spin_μB": 2, "structure_in_HSE06": "One Ga lies between the sites, with 5 O at 1.87 to 2.01 Å. One N lies 0.99 Å from a 3-fold site of O, with 1 O at 1.22 Å and 1 Ga at 2.01 Å. A 4-fold site of Ga is empty, 2.05 Å from the Ga and 1.15 Å from the N. A 4-fold site of Ga is empty, 1.61 Å from the Ga and 3.96 Å from the N. The two empty sites are 3.62 Å apart. Those two atoms are 2.59 Å apart. Of the host's other atoms, these have drawn apart: Ga–O from 2.01 to 2.66 Å.", "relaxation_is_a_rough_one_from_an_extended_curve_in": "HSE06, DD-r²SCAN, HISS and r²SCAN", "relaxation_energy_eV": {"HSE06": 3.99, "DD-r²SCAN": 4.96, "HISS": 4.97, "r²SCAN": 3.67}, "phonon_energy_meV": {"HSE06": 48, "DD-r²SCAN": 51, "HISS": 51, "r²SCAN": 46}, "Huang_Rhys_factor": {"HSE06": 82.0, "DD-r²SCAN": 95.0, "HISS": 95.0, "r²SCAN": 76.0}}], "electron_capture": {"reaction": "N_O–v_Ga(+1) + e⁻ → N_O–v_Ga(0)", "centre": "attractive", "energy_released_eV": {"HSE06": 1.44, "DD-r²SCAN": 2.29, "HISS": 2.04, "r²SCAN": 1.31}, "barrier_rests_on_an_extended_curve_in": "HSE06, DD-r²SCAN and r²SCAN", "Marcus's_barrier_eV": {"HSE06": 0.23, "HISS": 0.2}, "absorbed_light_that_frees_the_carrier_eV": {"HSE06": 3.72, "DD-r²SCAN": 4.7, "HISS": 4.62, "r²SCAN": 3.01}, "doubts_on_the_cross_section": "An attractive centre often captures much faster through its hydrogen-like states.", "direct_multiphonon_cross_section_at_300_K_cm²": {"HSE06": "under 1e-24", "DD-r²SCAN": "under 1e-24", "HISS": "under 1e-24", "r²SCAN": "under 1e-24"}, "in_HSE06": {"coupling_eV_per_u½Å": 0.0045, "coupling_taken_at": "N_O–v_Ga(0)", "Sommerfeld_factor_at_300_K": 7.7}}, "hole_capture": {"reaction": "N_O–v_Ga(0) + h⁺ → N_O–v_Ga(+1)", "centre": "neutral", "energy_released_eV": {"HSE06": 2.77, "DD-r²SCAN": 3.25, "HISS": 3.35, "r²SCAN": 1.71}, "barrier_on_the_curves_eV": {"DD-r²SCAN": "not found, as the level stops moving", "HISS": "not found, as the level stops moving", "r²SCAN": 0.0}, "Marcus's_barrier_eV": {"HSE06": 0.01, "HISS": 0.01}, "emitted_light_eV": {"HSE06": 0.49, "DD-r²SCAN": 0.84, "HISS": 0.77}, "doubts_on_the_cross_section": "In HSE06 the curves cross close to the minimum at which the coupling was taken, where a coupling that is linear in the move vanishes, so the cross-section may be off tenfold or more, mostly by being too small.", "direct_multiphonon_cross_section_at_300_K_cm²": {"HSE06": 7.6e-18}, "in_HSE06": {"coupling_eV_per_u½Å": 0.018, "coupling_taken_at": "N_O–v_Ga(0)", "Sommerfeld_factor_at_300_K": 1.0, "coefficient_at_300_K_cm³_per_s": 4.6e-11, "cross_section_cm²": {"150 K": 7.4e-18, "450 K": 1e-17}, "its_activation_energy_near_300_K_eV": 0.01}}, "agreement_between_methods": {"the_level_lies": {"in the gap's upper half": "HSE06, DD-r²SCAN, HISS and r²SCAN"}, "the_lower_barrier_on_the_curves_is": {"the hole's": "HSE06 and r²SCAN"}, "the_electron's_capture_is": {"not inverted": "HSE06, DD-r²SCAN, HISS and r²SCAN"}, "the_hole's_capture_is": {"inverted": "HSE06, DD-r²SCAN, HISS and r²SCAN"}, "range_of_λ_among_the_hybrids_as_percent_of_its_mean": 18}, "atoms_in_HSE06": {"orbital_that_takes_the_carrier": "By Löwdin's projections at x = 0.43 and one k-point, which can make like atoms differ, it has 40% on N1 (mostly p), 29% on O1 (mostly p) and 9% on O2 (mostly p), and 1% on the half of the atoms that is furthest from the defect.", "bonds_and_near_distances_that_change_most_Å_from_+1_to_0": ["O1–N1 1.343 → 2.611", "O1–Ga4 2.847 → 1.899", "O1–O2 2.235 → 2.941", "Ga6–O2 2.216 → 2.658", "O1–Ga5 2.268 → 1.911", "O1–O5 2.655 → 2.860", "O1–Ga1 2.090 → 1.921", "O5–O2 2.998 → 2.834", "O8–Ga7 2.205 → 2.075"], "columns": "atom | place at x = 0, in Å from the defect's middle | move to x = 1, in Å | moments at x = 0 and 1, in μB | Bader charges likewise", "nearest_atoms": ["Ga1 | 0.63 -0.63 -0.70 | -0.14 -0.01 -0.01 | 0.02 0.03 | 2.00 2.01", "N1 | -1.40 0.47 0.67 | 0.51 0.15 0.41 | 0.53 1.04 | 0.15 -0.12", "O1 | -1.40 -0.16 -0.52 | 0.04 -0.38 -0.70 | 0.15 0.03 | -0.81 -1.32", "O2 | -2.12 -0.11 1.60 | 0.35 0.10 0.05 | 0.20 0.59 | -0.77 -0.62", "O3 | 2.18 -0.38 0.24 | -0.09 -0.01 0.00 | 0.00 0.01 | -1.31 -1.31", "O4 | 0.64 -1.98 -1.94 | 0.07 -0.03 -0.03 | 0.00 0.00 | -1.32 -1.34", "O5 | 0.16 -1.88 0.78 | -0.03 -0.05 0.01 | 0.00 0.01 | -1.33 -1.33", "O6 | 0.60 0.98 -1.70 | 0.04 0.02 -0.03 | 0.00 0.00 | -1.33 -1.34", "Ga2 | -1.25 2.52 0.62 | 0.04 0.03 0.01 | 0.02 0.10 | 1.94 1.94", "O7 | 3.21 -0.45 -3.05 | 0.01 0.01 -0.02 | 0.00 0.00 | -1.31 -1.31", "Ga3 | 2.19 1.06 1.42 | -0.05 -0.01 -0.03 | 0.00 0.01 | 1.99 1.99", "Ga4 | -1.14 -2.19 -2.49 | -0.04 0.15 0.14 | 0.00 0.00 | 2.01 2.03", "Ga5 | -1.16 1.18 -2.33 | -0.01 -0.16 0.02 | 0.01 0.00 | 2.03 2.03", "Ga6 | -4.29 -0.42 1.24 | -0.08 -0.01 -0.01 | 0.01 0.01 | 2.04 2.03", "O8 | -3.00 -1.96 -2.93 | -0.04 -0.04 -0.07 | 0.00 0.00 | -1.34 -1.35", "Ga7 | -2.88 -3.57 -4.44 | 0.02 0.04 0.04 | 0.00 0.00 | 2.04 2.05"]}, "curves_in_HSE06": {"columns": "x | Q in u½Å | the cell's energy in eV above its own minimum, of N_O–v_Ga(+1) | of N_O–v_Ga(0). Brackets mark a point that the curve leaves out, as one charge's electrons are changing their state there or before it, and a dash one that wasn't obtained.", "points": ["-0.24 | -1.39 | 2.665 | (4.474)", "-0.19 | -1.11 | 1.445 | (3.258)", "-0.14 | -0.79 | 0.613 | (2.429)", "-0.11 | -0.65 | 0.388 | (2.205)", "0.00 | 0.00 | 0.000 | (1.822)", "0.14 | 0.82 | 0.279 | (2.103)", "0.29 | 1.64 | 0.749 | (2.408)", "0.43 | 2.46 | 1.157 | 1.671", "0.57 | 3.28 | 1.443 | 1.031", "0.71 | 4.10 | 1.629 | 0.516", "0.86 | 4.92 | 1.780 | 0.147", "1.00 | 5.74 | 1.979 | 0.000", "1.14 | 6.56 | 2.385 | 0.205", "1.24 | 7.11 | 2.890 | 0.641", "1.34 | 7.68 | (3.743) | 1.451", "1.43 | 8.19 | – | 2.661"]}, "host_crystal": {"primitive_cell_Å": ["0.0000 3.0398 0.0000", "-1.3888 0.0000 5.6410", "6.1283 -1.5199 0.0022"], "supercell_matrix": [[-2, -2, -1], [-4, 1, 0], [1, -1, -2]], "nearest_image_Å": 12.6, "means_over_directions_in_r²SCAN": {"optical_permittivity": 3.78, "static_permittivity": 11.0, "mean_longitudinal_optical_phonon_meV": 80}, "masses_of_one_band_and_valley_in_HSE06": {"electron": {"density_of_states": 0.27, "harmonic_mean": 0.27}, "hole": {"density_of_states": 3.7, "harmonic_mean": 3.6}}}, "notes_on_the_results": {"notes_with_values_in_HSE06_unless_they_name_another_method": ["This N_O–v_Ga(+1) lies 0.60 eV above the lowest that was found at that charge, and so is metastable. The level between the two charges' lowest states is at 3.36 eV from the valence band's edge.", "In N_O–v_Ga(+1), N has left its site.", "The search for starts, in HSE06 or r²SCAN, met a state well under its own lowest N_O–v_Ga(+1), at this charge or another, in which the host had rearranged further or another defect had formed. That state wasn't taken as a start.", "N_O–v_Ga(0) is never the lowest charge (a negative U), by at least 0.36 eV: +1 and -3 are equal at 3.00 eV from the valence band's edge.", "In HSE06, DD-r²SCAN, HISS and r²SCAN an atom moves by over 0.6 Å, so one straight vibration describes the change only roughly.", "In DD-r²SCAN and HISS the level stops moving along the line before it reaches the valence band. An excited state, which an extended curve may follow, or other motions could still take it there, so this doesn't show that holes are captured slowly."]}, "run_times": ["HSE06 relaxation and search for lower electronic states in our DFT code, 4 runs (169 atoms): 25 to 36 s each on one H100.", "HSE06 in our DFT code: both charges' relaxations, the points of both curves, and the searches for lower electronic states (169 atoms): 290 s on one H100.", "HSE06 relaxation of the perfect supercell, and band edges in the primitive cell, in our DFT code (170 atoms): 19 s on one H200.", "HSE06 electron–phonon couplings with the band edges in our DFT code (169 atoms): 117 s on one H100.", "DD-r²SCAN in our DFT code: both charges' relaxations, the points of both curves, and the searches for lower electronic states (169 atoms): 406 s on one H100.", "DD-r²SCAN relaxation of the perfect supercell, and band edges in the primitive cell, in our DFT code (170 atoms): 17 s on one H200.", "HISS in our DFT code: both charges' relaxations, the points of both curves, and the searches for lower electronic states (169 atoms): 468 s on one H100.", "HISS relaxation of the perfect supercell, and band edges in the primitive cell, in our DFT code (170 atoms): 51 s on one H200.", "r²SCAN in our DFT code: both charges' relaxations, the points of both curves, and the searches for lower electronic states (169 atoms): 1,413 s on 32 vCPUs (AMD EPYC 9755).", "r²SCAN relaxation of the perfect supercell, and band edges in the primitive cell, in our DFT code (170 atoms): 20 s on 32 vCPUs (AMD EPYC)."]}